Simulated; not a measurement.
{"formula": "MnNiPdGa", "space_group": "F-43m", "property": "Bader charges", "method": {"name": "r²SCAN, with Bader's analysis of the density", "program": "our DFT code", "known_error": "In our tests on over 100 crystals, our DFT code's and VASP's mean charges of an element differed by 0.01 e in the median, and by about 0.3 e at most, in perchlorates, where our DFT code's match a calculation with all the electrons."}, "notes": ["A Bader charge is not an oxidation state: in a salt it's usually smaller, and in an alloy it also counts how the atoms share the space.", "Our own script averages the atoms' charges, and gives any maximum of the density on a bond between two like atoms of a non-metal or metalloid to those atoms.", "Electrons between the atoms, as in an electride, count as an atom's unless the density has a maximum there.", "The remaining notes are on the crystal's structure and ground state.", "r²SCAN can give a metal moments that are too large, or that the real one lacks, and can choose the wrong order."], "values": {"mean_charges_e": {"Mn": 0.79, "Ni": -0.32, "Pd": -0.82, "Ga": 0.35}, "mean_basin_volumes_Å3": {"Mn": 10.7, "Ni": 13.1, "Pd": 17.1, "Ga": 12.6}}, "structure": {"cell": {"a": 5.985}, "sites": [["Mn", "4a", 0, 0, 0], ["Ni", "4c", 0.25, 0.25, 0.25], ["Pd", "4d", 0.75, 0.75, 0.75], ["Ga", "4b", 0.5, 0.5, 0.5]], "relaxed_in": "r²SCAN", "starting_structure": "a calculated one from the Open Quantum Materials Database"}, "ground_state": {"method": "r²SCAN", "program": "our DFT code", "energy_above_hull_meV_per_atom": 65, "magnetic_order": "ferromagnetic"}, "run_times": {"this_property": ["Our DFT code, r²SCAN single point with Bader charges (4 atoms, 16×16×16 k-mesh, spin-polarised): 90 s on 4 vCPUs (Intel Xeon)."]}}